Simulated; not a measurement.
{"formula": "C16H12ClFN2", "space_group": "P-1", "property": "refractive index and optical absorption", "method": {"name": "r²SCAN+rVV10 by independent particles, moved to HSE06's gap, without excitons, local fields, phonons or spin–orbit coupling", "program": "dft", "known_error": "In our tests on three crystals of molecules or rare-gas atoms the refractive index was 6 to 9% too high, partly because their relaxed cells are denser than the measured ones."}, "notes": ["Local fields, which are strong in a molecule or a molecular ion, would lower the index most along its bonds, and can halve the birefringence.", "The onsets rest on HSE06's gap, which is too narrow in such crystals, and leave out excitons, which lower a real edge and so take back much of that error, or reverse it. In our two tests, that gap lay 0.3 and 0.4 eV above the measured edge of absorption.", "Coordinates of k are in the reciprocal axes of the conventional cell."], "caution": "The crystal's structure or ground state is in some doubt; see the notes after the results.", "structure": {"cell": {"a": 7.267, "b": 8.782, "c": 11.345, "alpha": 68.79, "beta": 74.91, "gamma": 76.15}, "sites": [["C", "2i", 0.0012, 0.0876, 0.1084], ["C", "2i", 0.0257, 0.7605, 0.991], ["C", "2i", 0.0942, 0.4709, 0.8333], ["C", "2i", 0.1018, 0.4674, 0.1767], ["C", "2i", 0.1276, 0.3222, 0.9278], ["C", "2i", 0.1544, 0.9886, 0.8187], ["C", "2i", 0.2159, 0.6868, 0.013], ["C", "2i", 0.2107, 0.8365, 0.3878], ["C", "2i", 0.2551, 0.5631, 0.7446], ["C", "2i", 0.2911, 0.7283, 0.3173], ["C", "2i", 0.3216, 0.861, 0.4597], ["C", "2i", 0.3422, 0.9168, 0.8419], ["C", "2i", 0.3732, 0.7679, 0.9372], ["C", "2i", 0.4103, 0.3263, 0.6079], ["C", "2i", 0.4818, 0.6434, 0.3187], ["C", "2i", 0.4907, 0.2183, 0.5369], ["H", "2i", 0.0636, 0.9008, 0.3884], ["H", "2i", 0.1463, 0.032, 0.1253], ["H", "2i", 0.1348, 0.1056, 0.7425], ["H", "2i", 0.2055, 0.7066, 0.2614], ["H", "2i", 0.2278, 0.6094, 0.6462], ["H", "2i", 0.2496, 0.6739, 0.769], ["H", "2i", 0.2754, 0.267, 0.9385], ["H", "2i", 0.2634, 0.3893, 0.6036], ["H", "2i", 0.4086, 0.1972, 0.4788], ["H", "2i", 0.4629, 0.9791, 0.7827], ["H", "2i", 0.4693, 0.5129, 0.2034], ["H", "2i", 0.5169, 0.7075, 0.9538], ["N", "2i", 0.2492, 0.5391, 0.1069], ["N", "2i", 0.444, 0.467, 0.7484], ["Cl", "2i", 0.1544, 0.2783, 0.2952], ["F", "2i", 0.2411, 0.9641, 0.5313]], "relaxed_in": "r²SCAN+rVV10", "starting_structure": "a measured one from the Crystallography Open Database"}, "values": {"refractive_index_at_long_wavelengths": 1.84, "electronic_permittivity": 3.38, "refractive_index_at_589_nm": 1.91, "refractive_index_at_589_nm_by_polarisation": {"at 24° from c": 1.74, "nearly perpendicular to the bc plane": 1.95, "at 45° from b": 2.03}, "birefringence_at_long_wavelengths": 0.239, "birefringence_at_589_nm": 0.295, "abbe_number": null, "onset_of_direct_absorption_at_1_per_μm_eV": 2.74, "onset_above_band_gap_eV": 0.08, "onset_of_direct_absorption_at_10_per_μm_eV": 4.01, "direct_absorption_at_589_nm_per_μm": 0, "efficiency_of_an_ideal_solar_cell_0.5_μm_thick_by_direct_absorption_percent": 4.6}, "ground_state": {"method": "r²SCAN+rVV10", "program": "dft", "energy_above_hull_meV_per_atom": 269, "magnetic_order": "none"}, "notes_on_the_results": {"notes": ["Every transition is moved up by 0.80 eV, which makes the least direct gap 2.66 eV, as in HSE06. That is also its band gap.", "The transition across r²SCAN+rVV10's least direct gap, at the zone-boundary point k = (0, 0.5, 0), is forbidden or nearly so: its Kane energy 2|p|²/m is under 0.01 eV. The first transition at that point whose mean Kane energy is 1 eV or more lies 1.73 eV higher.", "Some polarisation reaches 1 per μm at 2.69 eV, and each has done so by 4.08 eV. But they don't all reach it at once until 4.35 eV.", "Up to 10 eV, the mean ε₂, smoothed by 0.1 eV, has 6 peaks, of which the lowest in energy and the most prominent are 0.20 at 2.8 eV, 4.2 at 4.6 eV, 7.3 at 5.3 eV and 2.2 at 7.0 eV.", "The mean index rises by 0.0713 from 656 to 486 nm, for an Abbe number of 12.8, which doesn't count, since the crystal absorbs at or near those wavelengths.", "Sunlight (AM1.5G) offers 4.4 mA/cm² above the band gap of 2.66 eV, of which a film 500 nm thick on a mirror, with no reflection at its front, absorbs 2.2. With only the radiative loss of a perfect absorber with that gap, a film's efficiency would be 4.6%.", "The remaining notes are on the crystal's structure and ground state.", "In our tests on crystals of molecules, so narrow a gap in r²SCAN+rVV10 was typically 25 to 40% narrower than HSE06's, which may itself be too narrow."]}, "run_times": {"this_property": ["HSE06 single point with band energies (64 atoms, 18 k-points, bands at 7 k-points): 36 s on 32 vCPUs (AMD EPYC).", "r²SCAN+rVV10 single point with independent-particle optics (64 atoms, 30 k-points, 255 bands, k·p interpolation between the k-points): 63 s on 16 vCPUs (Intel Xeon).", "r²SCAN+rVV10 single point with independent-particle optics (64 atoms, 30 k-points, 1 k-point for the optics, 83 empty bands): 71 s on 16 vCPUs (Intel Xeon).", "Together these used 55 vCPU-minutes."]}}